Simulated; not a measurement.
{"fragment": "O", "formula": "O", "covered_by": "O*, 12 in the cell, or 8.9 a nm²", "face": "Mo₃Si(110)", "about": "Part of a network of reactions for the thermal atomic layer deposition of Mo3Si on itself. The slab was cut from the crystal at rev-vdW-DF2's lattice (a = 4.891 Å), and is 6.7 Å thick, with its lowest 44% of atoms held and Si outermost. In rev-vdW-DF2 it had the lowest surface energy of 15 endings of 5 low-index faces that aren't polar, each in its smallest cell, at chemical potentials midway between those of the film's equilibria with its two neighbouring solids. In rev-vdW-DF2's tests of this slab with Cl, CO and an adatom, a finer k-mesh than the energies' moved an energy of adsorption by up to 0.008 eV (0.5%), a wider cell (where the site was the same) by 0.005 eV (0.3%), and more held layers by 0.05 eV (3.1%), where the percentages are of those energies' mean size.", "method": "Plane-wave PAW DFT in our DFT code. rev-vdW-DF2 made the structures and vibrations, from starts that learned potentials proposed, and r²SCAN+rVV10, optB88-vdW and RPBE are single points on those structures. optB88-vdW is close kin to rev-vdW-DF2, so their agreement shows little. RPBE has no dispersion, so it binds large fragments too weakly, to the slab and to each other. A star marks what is adsorbed. Energies are electronic, with no zero-point energy unless they say so. PET-MAD ran with D3 dispersion. The slab is Mo48Si24, with its lowest 32 atoms held, in a cell of 1.35 nm² by 22.5 Å, with a dipole correction. Its k-mesh is 2×2 shifted for structures and 3×3 shifted for energies, which are extrapolated from a Gaussian smearing of 0.2 eV. Each energy had a search for lower electronic states. rev-vdW-DF2's also tested for a magnet, and the other methods have spin only where it found one. In a bond or a structure the slab's atoms are marked (s) and the layer's (l), and z is from the slab's highest atom under the layer alone. Atoms count as bonded within 1.22 times the sum of their covalent radii plus 0.1 Å, and hollows of different stacking aren't told apart. Wavenumbers are with the slab held still, so by the reduced mass the stretch of a bond to one of its atoms is too low, by up to about half where that atom is much the lighter. The layer is held still too, so the stretch of a heavy atom's bond to one of its light atoms can be several times too low. The layer's copies are spectators, and whatever the equation names is added to them. Every structure has that same count, which stay whole on the slab but are arranged anew, and its energy is taken against the layer alone, as its own search arranged it, which needn't be the lowest way. What is added can squeeze the spectators into the rest of a small cell, which can cost more than on a wide face at this coverage. Only a metal atom that is added, bare or in a complex, may bond to spectators, and not if one of its ligands is their like. Any other bond to one counts as another species, and so as another step. Whether such a layer would form, or last at a process's temperature, isn't tested here.", "the_layer_alone_in_rev-vdW-DF2": {"copies_by_their_bonds": {"O to 2 Mo and 1 Si": 12}}, "known_errors": ["Against 9 binding energies of H, O and small molecules on Ru, Rh and Ir, derived from measurements, the mean absolute error was 0.33 eV (29% of the mean size) in rev-vdW-DF2, 0.49 (43%) in r²SCAN+rVV10, 0.33 (29%) in optB88-vdW and 0.29 (25%) in RPBE. In rev-vdW-DF2, all of them were too strong. RPBE's error is mostly that of NH₃ and two alkanes, which it binds too weakly or not at all. In rev-vdW-DF2, 7 differences between them of over 0.2 eV (0.61 on average) were 25% off, and 100% had the right sign. So rev-vdW-DF2 missed our pass mark (0.2 eV and 25%, with differences under 50% off and 85% right in sign). Trends between faces are barely tested. No measured case had a halogen, a precursor or a large ligand, or was on Mo or a compound.", "That check is of clean faces. Among spectators only two values were checked, water's binding among O on Ru and CO's barrier to burning among O on Rh (with 0.44 of a layer, against the measured 0.5), and the mean absolute error was 0.18 eV (20% of the mean size) in rev-vdW-DF2, 0.33 (37%) in r²SCAN+rVV10, 0.18 (21%) in optB88-vdW and 0.27 (30%) in RPBE. These are too few for a pass.", "A lower arrangement may exist. A fragment that is no step's reactant has seldom had such a start.", "Of 161 random states and tops on covered faces, a search twice as long from another seed found one lower by over 0.1 eV for 29 (18%), by 1.12 eV at most, and only a higher one for 25. It found one for 1 of the 2 that had none.", "In 14 random cases with no spin in the narrower cells, VASP's r²SCAN+rVV10 gave the saddles' heights over their two ends within 0.008 eV of this program's on average (1.0% of their mean size), and 0.04 eV at worst."], "search": "The learned potential PET-MAD relaxed 64 starts, and then 32 changes to the lowest. Some were set aside, as it bonded to a spectator (4 starts). Another learned potential relaxed the lowest again. DFT relaxed 4 of the proposed structures.", "reaction": "H2O(g) → O* + H2(g)", "its_energy_eV": {"covered": {"rev-vdW-DF2": -0.93, "r²SCAN+rVV10": -0.86, "optB88-vdW": -1.18, "RPBE": -0.58, "range": "0.60 eV, 68% of their mean size (0.32 eV without RPBE)", "signs": "agree"}, "clean": {"rev-vdW-DF2": -0.66, "r²SCAN+rVV10": -0.6, "optB88-vdW": -0.76, "RPBE": -0.25}}, "rise_from_the_clean_face_eV": {"rev-vdW-DF2": -0.26, "r²SCAN+rVV10": -0.26, "optB88-vdW": -0.42, "RPBE": -0.33, "range": "0.16 eV, 50% of their mean size (0.16 eV without RPBE)", "signs": "agree"}, "in_rev-vdW-DF2": {"bonded": "O to 2 Si", "bonded_on_the_clean_face": "O to 2 Mo and 1 Si", "bonds_to_the_slab_Å": {"O1–Si(s)": [1.71, 1.72]}, "bader_charge_e": -1.58, "work_function_eV": {"the_layer_alone": 5.59, "with_it": 5.75}, "wavenumbers_cm-1": "230 546 574", "to_the_nearest_spectators_Å": ["O1–O(l) 2.81", "O1–O(l) 2.93", "O1–O(l) 2.99"], "structure_Å": "O1 0.00 0.00 1.37; Si(s) 1.26 0.41 0.26; Si(s) -1.36 -0.43 0.44; O(l) -1.88 -1.99 0.75; O(l) -2.73 0.54 0.44; O(l) 2.81 0.81 0.76"}, "notes_on_the_results": {"doubts": ["O*, with the layer, moves an atom of the slab by about 1.06 Å, so it doesn't simply lie on the face as that was cut."]}, "run_times": ["a search for a fragment's layers with the learned potential PET-MAD (104 atoms): 3,660 s on 16 vCPUs (AMD EPYC).", "anneals by molecular dynamics, and relaxations with a learned potential, and not DFT (84 atoms): 90 s on one shared H100.", "relaxations with a learned potential, and not DFT, 2 runs (84 to 85 atoms): 1 to 2 s each on one shared H100.", "rev-vdW-DF2 relaxation of a slab in our DFT code, 9 runs (84 to 85 atoms): 78 to 184 s each on 16 vCPUs (AMD EPYC, Intel Xeon).", "rev-vdW-DF2 single point on a slab in our DFT code, with a search for lower electronic states, 3 runs (84 to 85 atoms): 54 to 610 s each on 16 vCPUs (AMD EPYC, Intel Xeon).", "a search for a fragment's poses with the learned potential PET-MAD (73 atoms): 76 s on 16 vCPUs (AMD EPYC).", "a search for a fragment's poses among spectators with the learned potential PET-MAD (85 atoms): 357 s on 16 vCPUs (Intel Xeon).", "r²SCAN+rVV10 single point on a slab in our DFT code, with a search for lower electronic states, 2 runs (84 to 85 atoms): 223 to 275 s each on 16 vCPUs (AMD EPYC).", "optB88-vdW single point on a slab in our DFT code, with a search for lower electronic states, 2 runs (84 to 85 atoms): 55 to 114 s each on 16 vCPUs (AMD EPYC, Intel Xeon).", "RPBE single point on a slab in our DFT code, with a search for lower electronic states, 2 runs (84 to 85 atoms): 38 to 58 s each on 16 vCPUs (AMD EPYC).", "rev-vdW-DF2 force constants of an adsorbate by finite differences in our DFT code (85 atoms): 166 s on 16 vCPUs (Intel Xeon)."]}